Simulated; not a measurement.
{"property": "core-level binding energies and their shifts (XPS)", "surface": "hydroxylated MgO(111), with 13.1 bridging OH per nm²", "species": "What this step leaves on the surface.", "step": "Surface group's replacement, on hydroxylated MgO(111), with 13.1 bridging OH per nm²: CF₃COOH replaces a surface OH with O₂CCF₃, releasing H₂O", "equation": "OH* + CF₃COOH → O₂CCF₃* + H₂O", "notation": "A star marks what is bound to the surface.", "molecules": ["CF₃COOH, trifluoroacetic acid", "H₂O, water"], "structure_from": "r²SCAN+rVV10 in our DFT code relaxed it, after a search with a learned potential. In that functional the step's energy is -0.82 eV, where a negative one is downhill. That doesn't show that the step occurs, and the product may have lower forms.", "series": ["Core levels after a step on several surfaces: CF₃COOH replaces a surface OH with O₂CCF₃, releasing H₂O, changing the surface", "Core levels after a step on hydroxylated MgO(111), with 13.1 bridging OH per nm²: HY replaces a surface OH with Y, releasing H₂O, changing the molecule HY"], "slab": "The slab was cut from the bulk crystal, with 3 layers of Mg, of which the lowest is held. Both its outer planes are of OH. Here its cell has 49 O, 36 Mg, 23 H, 2 C and 3 F in all, on 0.91 nm², which makes 1.09 of the added species per nm².", "definition": "A binding energy is the energy that takes one electron out of that atom's core shell, with the other electrons relaxed and the nuclei held, as in the main line of an X-ray photoelectron spectrum (XPS). It counts from the clean face's vacuum level, with the substrate's own lines held where they are on the clean face, as spectra are aligned in practice. A measured spectrum counts from the sample's Fermi level, and so lies several eV lower, so it's the distances between the lines here, the substrate's included, that compare with one. A shift is this line less the other, so that a positive one is a higher binding energy. Its initial-state part is the change in the depth of the shell's Kohn–Sham level without a hole, and its final-state part is the rest, which is negative where the hole is better screened. Satellites, multiplets and vibrations are left out.", "method": "Plane-wave PAW DFT in VASP 6.6.1, in r²SCAN, HSE06 and PBEsol, all on that one structure, with a cutoff of 450 eV, real-space projectors, Gaussian smearing of 0.05 eV, the Γ point, and the Coulomb kernel cut off across the vacuum. The PAW files are O, Mg_GW, H, C and F. Each energy is the difference of two self-consistent total energies, with and without the hole (ΔSCF). The hole is spherical and has no spin, and the rest of the core is frozen. The runs have no spin. The electron leaves the slab. Our own classical correction turns the thin slab, with a hole in every cell, into a thick solid with one hole. It treats the hole as a charge in a layered dielectric (after Komsa and Pasquarello, Phys. Rev. Lett. 110, 095505, 2013), whose permittivity is the slab's own answer to a field in r²SCAN. With a hole the bands' fillings are held, with few or no empty bands, so VASP's warnings of too few bands and of their order are expected. The energy is minimised until a step gains under 3 meV, or for at most 16 steps (twice, if those still gain over 30), in PBEsol from the ground state's orbitals, and then in each other functional from the last one's. That aims at the state which grows out of the ground state, though where the hole pulls an empty level down, electrons can drift into it. Charges are Bader's, from critic2, and count the hole's own. They're only a rough guide to a shift, since a hole makes its atom's basin swell, and the border between two atoms of one element moves easily. So a species' gain of Bader electrons overstates what the hole draws from the slab, most of all where its atom is bonded to the surface. A bond here is a distance within about 0.4 Å of the sum of two covalent radii.", "scale": "The calculation gives only differences, so each functional is made to match one measured line of each element, which no shift depends on: O 1s at 539.9 eV in H2O gas (as given by Ozaki et al., 2016); F 1s at 694.31 eV in HF gas (as given by Beach, 1985); C 1s at 290.84 eV in CH4 gas (as given by Wang and Chong, 2025); Mg 2p3/2 at 49.5 eV from the Fermi level in magnesium (as given by the X-Ray Data Booklet), with HSE06 made to match r²SCAN on MgCp2 gas instead. ", "known_errors": "Our lab check was on OH, water and small molecules on oxides, half of them on TiO₂. r²SCAN missed 14 measured shifts between two lines of one element in one sample by 0.30 eV on average, or 11% of their mean size (HSE06 by 0.31 eV and PBEsol by 0.29 eV), and by 1.1 at most, and had the right sign in 14 of the 14 of 0.2 eV or more. It missed 4 distances between lines of unlike elements by 0.34 eV on average, or 0.16% (HSE06 by 0.26 eV and PBEsol by 0.53 eV), and by 0.5 at most. That met our own marks. It had no case like this one, with such a species on this sort of substrate, so these values' errors may be larger. The scale of Mg is set in a metallic crystal, and carries over to other materials less well. On such scales r²SCAN's binding energies of gases were off from measurements by -0.1 to +0.1 eV for Sn, -1.2 to -0.3 eV for Ti, -1.1 to -0.3 eV for Cr, +0.3 to +0.4 eV for Fe and +0.2 to +0.9 eV for Co (at most 0.3%), and no other element was tested. A distance between such a line and another element's has that error too, and shifts between like compounds should be surer. On the molecules by which we chose the PAW files, r²SCAN's shifts differed on average from those of all-electron PySCF, whose whole core relaxes, by 0.03 eV for O (2%; 8 molecules; 0.05 eV in the final-state part alone), 0.03 eV for F (3%; 8 molecules; 0.01 eV in the final-state part alone), 0.05 eV for C (1%; 10 molecules; 0.03 eV in the final-state part alone) and 0.29 eV for Mg (12%; 4 molecules; 0.07 eV in the final-state part alone). In tests on a few insulators and semiconductors, a line moved by 0.03 eV on average and 0.16 at most with the holes twice as far apart, at the same coverage (21 holes, in PBEsol); by 0.03 eV on average and 0.10 at most with a thicker slab (9 holes, in PBEsol); by 0.01 eV on average and 0.08 at most with a finer k-mesh (15 holes, in PBEsol); by 0.03 eV on average and 0.13 at most with a cutoff of 600 eV and exact projectors (9 holes, in r²SCAN). Between our thin slabs of one compound, the distance of the substrate's own lines from each other varies by up to about 0.4 eV (0.7 in SrTiO₃). No shift of a surface species from a free molecule was checked against measurements, and such a one also has the error of the face's vacuum level. The lines are for this coverage, and include the field of the species in the other cells. In three PBEsol tests outside metals, a quarter of the coverage moved a line by 0.14 to 0.37 eV, or 14 to 27% of the species' change to the vacuum level. A line also depends on its structure: bonds 0.02 Å shorter moved one molecule's Hf 4f by 0.22 eV.", "substrate": {"about": "Its own lines are of a hole on one atom near the clean slab's middle, which is only 3 Å under its outermost atoms, moved by their initial-state shifts to the mean of that element's atoms there.", "binding_energy_eV": {"Mg 2p3/2": {"r²SCAN": 51.51, "HSE06": 51.55, "PBEsol": 51.35}, "O 1s": {"r²SCAN": 532.23, "HSE06": 532.09, "PBEsol": 532.36}}, "electronic_permittivity_in_the_slab's_middle_in_r²SCAN": 2.9, "change_of_the_vacuum_level_from_the_clean_face's_in_r²SCAN_eV": 1.52}, "lines": [{"line": "O 1s", "atom": "O1", "which_is": "O in C2F3O2, bonded to C, and to 3 Mg of the surface", "atoms_like_it_with_itself": 1, "bond_lengths_ang": {"C": [1.28], "surface Mg": [2.22, 2.26, 2.27]}, "height_over_the_clean_face's_outermost_heavy_atom_ang": 0.3, "binding_energy_eV": {"r²SCAN": 535.71, "HSE06": 535.59, "PBEsol": 535.69}, "shifts": [{"from": "the substrate's own line", "eV": {"r²SCAN": 3.48, "HSE06": 3.5, "PBEsol": 3.32}, "initial-state_part_in_r²SCAN_eV": 3.03, "final-state_part_in_r²SCAN_eV": 0.45}, {"from": "free CF3COOH's O bonded to C", "eV": {"r²SCAN": -3.75, "HSE06": -3.91, "PBEsol": -3.79}, "initial-state_part_in_r²SCAN_eV": -2.24, "final-state_part_in_r²SCAN_eV": -1.51}], "in_r²SCAN": {"bader_charge_without_and_with_the_hole_e": [-1.34, -0.77], "species'_gain_of_bader_electrons_with_the_hole": 0.12, "correction_for_the_hole's_images_already_included_eV": 3.24}}, {"line": "F 1s", "atom": "F2", "which_is": "F in C2F3O2, bonded to C", "atoms_like_it_with_itself": 3, "bond_lengths_ang": {"C": [1.36]}, "hydrogen_bonds": ["accepted from O, 2.18 Å from the H"], "height_over_the_clean_face's_outermost_heavy_atom_ang": 2.5, "binding_energy_eV": {"r²SCAN": 691.8, "HSE06": 691.83, "PBEsol": 691.75}, "shifts": [{"from": "free CF3COOH's F bonded to C", "eV": {"r²SCAN": -2.77, "HSE06": -2.79, "PBEsol": -2.79}, "initial-state_part_in_r²SCAN_eV": -1.62, "final-state_part_in_r²SCAN_eV": -1.15}], "in_r²SCAN": {"bader_charge_without_and_with_the_hole_e": [-0.67, 0.06], "species'_gain_of_bader_electrons_with_the_hole": 0.09, "range_of_the_like_atoms'_initial-state_shifts_from_this_one_eV": [-0.22, 0.02], "correction_for_the_hole's_images_already_included_eV": 3.53}}, {"line": "C 1s", "atom": "C3", "which_is": "C in C2F3O2, bonded to 2 O and C", "atoms_like_it_with_itself": 1, "bond_lengths_ang": {"O": [1.22, 1.28], "C": [1.57]}, "height_over_the_clean_face's_outermost_heavy_atom_ang": 1.6, "doubt": "Its energy was slow to settle, probably as electrons drifted into a level that the hole pulls down. So every functional's value may include some or all of that transfer, and a measured line may be split, or lie higher. ", "binding_energy_eV": {"r²SCAN": 291.92, "HSE06": 292.42, "PBEsol": 291.74}, "shifts": [{"from": "free CF3COOH's C bonded to 2 O and C", "eV": {"r²SCAN": -4.48, "HSE06": -4.23, "PBEsol": -4.51}, "initial-state_part_in_r²SCAN_eV": -2.35, "final-state_part_in_r²SCAN_eV": -2.13}], "in_r²SCAN": {"bader_charge_without_and_with_the_hole_e": [1.81, 0.56], "species'_gain_of_bader_electrons_with_the_hole": 0.42, "correction_for_the_hole's_images_already_included_eV": 3.11}}, {"line": "O 1s", "atom": "O4", "which_is": "O in C2F3O2, bonded to C", "atoms_like_it_with_itself": 1, "bond_lengths_ang": {"C": [1.22]}, "hydrogen_bonds": ["accepted from O, 1.89 Å from the H", "accepted from O, 2.27 Å from the H"], "height_over_the_clean_face's_outermost_heavy_atom_ang": 2.1, "doubt": "Its energy was slow to settle, probably as electrons drifted into a level that the hole pulls down. So every functional's value may include some or all of that transfer, and a measured line may be split, or lie higher. ", "binding_energy_eV": {"r²SCAN": 535.39, "HSE06": 535.38, "PBEsol": 535.41}, "shifts": [{"from": "the substrate's own line", "eV": {"r²SCAN": 3.16, "HSE06": 3.3, "PBEsol": 3.04}, "initial-state_part_in_r²SCAN_eV": 2.7, "final-state_part_in_r²SCAN_eV": 0.46}, {"from": "free CF3COOH's O bonded to C", "eV": {"r²SCAN": -4.07, "HSE06": -4.11, "PBEsol": -4.07}, "initial-state_part_in_r²SCAN_eV": -2.56, "final-state_part_in_r²SCAN_eV": -1.51}], "in_r²SCAN": {"bader_charge_without_and_with_the_hole_e": [-1.19, -0.68], "species'_gain_of_bader_electrons_with_the_hole": 0.18, "correction_for_the_hole's_images_already_included_eV": 3.33}}, {"line": "C 1s", "atom": "C5", "which_is": "C in C2F3O2, bonded to 3 F and C", "atoms_like_it_with_itself": 1, "bond_lengths_ang": {"F": [1.33, 1.35, 1.36], "C": [1.57]}, "height_over_the_clean_face's_outermost_heavy_atom_ang": 2.6, "doubt": "Its energy was slow to settle, probably as electrons drifted into a level that the hole pulls down. So every functional's value may include some or all of that transfer, and a measured line may be split, or lie higher. ", "binding_energy_eV": {"r²SCAN": 295.97, "HSE06": 296.24, "PBEsol": 295.75}, "shifts": [{"from": "free CF3COOH's C bonded to 3 F and C", "eV": {"r²SCAN": -3.16, "HSE06": -3.14, "PBEsol": -3.16}, "initial-state_part_in_r²SCAN_eV": -1.97, "final-state_part_in_r²SCAN_eV": -1.19}], "in_r²SCAN": {"bader_charge_without_and_with_the_hole_e": [1.81, 0.93], "species'_gain_of_bader_electrons_with_the_hole": 0.12, "correction_for_the_hole's_images_already_included_eV": 3.5}}, {"line": "Mg 2p3/2", "atom": "Mg6", "which_is": "surface Mg bonded to 5 O, and to O of the species", "atoms_like_it_with_itself": 3, "bond_lengths_ang": {"O": [1.99, 1.99, 2.07, 2.08, 2.09], "species O": [2.22]}, "height_over_the_clean_face's_outermost_heavy_atom_ang": -1.1, "binding_energy_eV": {"r²SCAN": 51.93, "HSE06": 51.99, "PBEsol": 51.75}, "shifts": [{"from": "the substrate's own line", "eV": {"r²SCAN": 0.41, "HSE06": 0.43, "PBEsol": 0.4}, "initial-state_part_in_r²SCAN_eV": 0.25, "final-state_part_in_r²SCAN_eV": 0.16}], "in_r²SCAN": {"bader_charge_without_and_with_the_hole_e": [1.67, 2.32], "range_of_the_like_atoms'_initial-state_shifts_from_this_one_eV": [-0.14, 0.03], "correction_for_the_hole's_images_already_included_eV": 3.0}}], "agreement_of_the_functionals": {"shifts_whose_sign_they_agree_on": 8, "shifts_whose_sign_they_disagree_on": 0, "their_mean_span": "0.12 eV, or 4% of the shifts' mean size"}, "clean_face's_top_atoms'_binding_energies_in_r²SCAN_eV": ["O bonded to H and 3 Mg, 0.0 Å deep: 534.41", "Mg bonded to 6 O, 1.1 Å deep: 51.65", "O bonded to 6 Mg, 2.3 Å deep: 532.23"], "structure": {"about": "In Å, with z along the outward normal. The atoms with lines are numbered, and the rest of the species and the slab's nearest atoms follow.", "cell_ang": [[10.276, 0.0, 0.0], [-5.138, 8.899, 0.0], [0.0, 0.0, 22.0]], "atoms": ["O1 0.00 0.00 0.00", "F2 1.02 1.77 2.19", "C3 0.15 -0.27 1.24", "O4 0.44 -1.33 1.77", "C5 -0.02 0.91 2.26", "Mg6 0.84 1.52 -1.39", "F -1.14 1.65 2.06", "F -0.07 0.47 3.51", "H 0.08 -2.74 0.56", "O -0.03 2.96 -0.35", "O 2.53 1.47 -0.33", "O 1.68 2.96 -2.61", "H -2.59 1.48 0.60", "O -0.87 1.46 -2.57", "O 1.66 0.00 -2.57", "H 2.53 1.54 0.62", "Mg 0.84 -1.53 -1.43", "Mg -1.78 -0.01 -1.40", "H 2.37 -1.58 0.61", "H -0.01 3.05 0.60", "O -0.03 -2.98 -0.36", "O -2.60 1.46 -0.35", "Mg 3.40 2.96 -1.38", "Mg 0.82 4.45 -1.38", "Mg -0.03 2.97 -3.81", "Mg 2.54 1.48 -3.81", "O 2.52 -1.49 -0.34", "Mg -1.75 2.97 -1.38", "Mg 3.40 -0.01 -1.36", "O -2.57 -1.48 -0.32", "Mg -0.03 0.00 -3.81", "H -2.60 -1.52 0.63"]}, "run_times": ["the ground state of a slab in VASP, in PBEsol and then r²SCAN and then HSE06, with its answer to a field (113 atoms): 424 s on 16 vCPUs (Intel Xeon).", "a core hole of a slab in VASP, in PBEsol and then r²SCAN and then HSE06, 6 runs (113 atoms): 331 to 586 s each on 16 vCPUs (AMD EPYC, Intel Xeon)."]}